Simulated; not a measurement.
{"formula": "Bi4Te3", "space_group": "R-3m", "property": "vacancy", "of": {"defect": "Te vacancy", "charge": 0}, "method": {"name": "r²SCAN+rVV10 supercell, relaxed in a fixed cell", "program": "dft", "known_error": "In 25 pure metals the vacancy's energy was 0.3 eV from the measured one on average and up to 1.1 eV off; no alloy or metallic compound was checked, and of magnetic compounds only two oxides, whose O vacancies were 0.3 and 0.9 eV too high."}, "notes": ["An element's sites are numbered in the order in which the structure lists them.", "The values leave out spin–orbit coupling."], "caution": "The crystal's structure or ground state is in some doubt; see the notes after the results.", "structure": {"cell": {"a": 4.449, "c": 42.438}, "sites": [["Bi", "6c", 0, 0, 0.1472], ["Bi", "6c", 0, 0, 0.2863], ["Te", "3a", 0, 0, 0], ["Te", "6c", 0, 0, 0.4205]], "relaxed_in": "r²SCAN+rVV10", "starting_structure": "a measured one from the Crystallography Open Database"}, "values": {"formation_energy_with_its_atom_put_in_its_element_eV": null, "element_as": null, "change_of_net_moment_muB": null}, "ground_state": {"method": "r²SCAN+rVV10", "program": "dft", "energy_above_hull_meV_per_atom": 0, "magnetic_order": "none"}, "notes_on_the_results": {"notes": ["Its energy isn't settled. The electrons or holes that it frees crowd the bands of so small a supercell, which can make its energy far too high. In a supercell of 63 atoms that repeats every 13.3 Å, the calculation gave 1.60 eV for the vacancy on Te2, against trigonal Te (space group P3_121). A lone vacancy's energy in this crystal may be very different, so nothing here counts as a value. A learned potential (PET-OMat) gave DFT its first guess.", "The remaining notes are on the crystal's structure and ground state.", "The ground state's bands, in r²SCAN+rVV10, touch or overlap only slightly, and that functional can close a real gap."]}, "run_times": {"this_property": ["The learned potential PET-OMat, relaxations of a supercell with a vacancy (62 atoms, 2 defect positions): 47 s on 16 vCPUs (AMD EPYC).", "r²SCAN+rVV10 relaxation in a fixed cell, 6 runs (6 k-points): from 5.1 min (62 atoms, 5 steps) to 47 min (62 atoms, 13 steps) on 16 vCPUs, summing to 1.7 h.", "r²SCAN+rVV10 single point, 14 runs: from 54 s (62 atoms, 6 k-points) to 18 min (62 atoms, 6 k-points, spin-polarised) on 16 vCPUs, summing to 1.7 h.", "r²SCAN+rVV10 single point, 2 runs (7 atoms): 10 s (54 k-points) and 17 s (243 k-points) on 4 vCPUs (AMD EPYC).", "Together these used 54 vCPU-hours.", "Its runs, timed or not, include those on the perfect crystal, but not any shared ones behind its element's energy."]}}